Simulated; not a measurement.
{"step": "IrF* → Ir* + F*", "face": "IrSi(011)", "about": "Part of a network of reactions for the thermal atomic layer deposition of IrSi on itself. The slab was cut from the crystal at rev-vdW-DF2's lattice (a = 5.556, b = 3.295, c = 6.265 Å), and is 7.4 Å thick, with its lowest 50% of atoms held and Si outermost. In rev-vdW-DF2 it had the lowest surface energy, by only 1 to 3%, of 38 endings of 9 low-index faces that aren't polar, each in its smallest cell, at chemical potentials midway between those of the film's equilibria with its two neighbouring solids. In rev-vdW-DF2's tests of this slab with Cl, CO and an adatom, a finer k-mesh than the energies' moved an energy of adsorption by up to 0.03 eV (1.6%), and more held layers by 0.07 eV (4.1%), where the percentages are of those energies' mean size.", "method": "Plane-wave PAW DFT in our DFT code. rev-vdW-DF2 made the structures and vibrations, from starts that learned potentials proposed, and r²SCAN+rVV10, optB88-vdW and RPBE are single points on those structures. optB88-vdW is close kin to rev-vdW-DF2, so their agreement shows little, and RPBE has no dispersion, so it binds large fragments too weakly. A star marks what is adsorbed. Each fragment is alone in its cell on a clean face, where a film that grows is crowded and rough. Energies are electronic, with no zero-point energy unless they say so. The slab is Ir48Si48, with its lowest 48 atoms held, in a cell of 1.57 nm² by 25 Å, with a dipole correction. Its k-mesh is 2×2 shifted for structures and 2×2 shifted for energies, which are extrapolated from a Gaussian smearing of 0.2 eV. Each energy had a search for lower electronic states. rev-vdW-DF2's also tested for a magnet, and the other methods have spin only where it found one. Wavenumbers are with the slab held still, so by the reduced mass the stretch of a bond to one of its atoms is too low, by up to about half where that atom is much the lighter. Reactants and products are each at their lowest found, and apart, from runs that aren't among those timed here. Atoms count as bonded within 1.22 times the sum of their covalent radii plus 0.1 Å, and hollows of different stacking aren't told apart.", "search": "The learned potential PET-MAD began 18 scans and 40 guesses with the bonds half made, and refined the lowest, which it also tried at 24 other places. Another learned potential climbed from 32 copies of the lowest tops. DFT tried 2 of the lowest paths, and a lower one may exist. Moves between sites and conformers are taken to be faster than the step. One calculator jumped between all these structures, which is the likely cause of any warning on its trajectory's energy.", "known_errors": ["Against 15 barriers of small molecules on Ru, Rh, Ir and NiAl, derived from measurements (three are those of functionals that match molecular beams, one of them RPBE), the mean absolute error was 0.41 eV (46% of the mean size) in rev-vdW-DF2, 0.50 (55%) in r²SCAN+rVV10, 0.35 (39%) in optB88-vdW and 0.16 (18%) in RPBE. On average rev-vdW-DF2 put the 7 from the gas 0.56 eV (77%) too low, the 5 splittings on the surface 0.29 eV (31%) too low and the 3 recombinations 0.28 eV (22%) too high. In rev-vdW-DF2, 29 differences between them of over 0.2 eV (0.87 on average) were 58% off, and 86% had the right sign. So rev-vdW-DF2 missed our pass mark (0.2 eV and 25%, with differences under 50% off and 85% right in sign). RPBE met it. Trends between faces are barely tested. No measured case had a halogen, a precursor or a large ligand, or was on Mo or a silicide.", "In all 26 whole reactions that were checked against tabulated enthalpies (of metal halides, carbonyls and RuO₄), all four methods put the way from the gaseous precursor to the film too far uphill, by a mean 1.6 to 1.9 eV a molecule (47% to 57% of the mean size). Their spread doesn't show this error, and how it's shared among the steps is unknown.", "A random 162 steps were searched again on PET-MAD alone, about three times as hard and from another seed. In rev-vdW-DF2 its top was over 0.1 eV lower (about 14% of a typical barrier) in 24, and that much higher in 11. Only 10 of the lower ones were converged saddles that lead to the products, and those were at most 0.5 eV lower.", "As a test of the program alone, VASP made r²SCAN+rVV10 single points on the same structures for 1099 steps of smaller fragments without spin. Its barriers differed from our DFT code's by a mean 0.004 eV (0.6% of their mean size), and by at most 0.03."], "outcome": "The top is a saddle that was converged on DFT's forces, with a negative curvature along its mode. DFT relaxations from its two sides gave the structures before and after it. Those could stop at 0.05 eV/Å, so either may be a shelf and no true minimum. The Ir–F distance is already 2.48 Å in the minimum before this saddle, which is past what counts as a bond. ", "top_above_the_reactants_eV": {"r²SCAN+rVV10": 0.41, "optB88-vdW": 0.51, "RPBE": 0.46}, "reaction_energy_eV": {"rev-vdW-DF2": -1.06, "r²SCAN+rVV10": -1.17, "optB88-vdW": -1.05, "RPBE": -0.99, "range": "0.18 eV, 17% of their mean size (0.12 eV without RPBE)", "signs": "agree"}, "rates": {"about": "By transition-state theory, at kT/h over the highest in free energy of the top and the two sides, with no tunnelling, diffusion or count of equivalent paths. Where two fragments meet, a constant is per site, and is to be multiplied by both coverages. The adsorbate's atoms vibrate harmonically on a rigid slab, with imaginary modes and those under 50 cm⁻¹ raised to that, which understates the entropy of what is loosely bound.", "°C": [200, 300, 400], "forward": {"rev-vdW-DF2_zero_point_change_to_the_top_eV": 0.0, "rev-vdW-DF2_prefactor_over_the_top_at_300_°C_per_s": "9.2e+11", "log10_rate_constant_per_s": {"rev-vdW-DF2": [6.4, 7.3, 8.0], "r²SCAN+rVV10": [7.6, 8.4, 8.9], "optB88-vdW": [6.5, 7.5, 8.1], "RPBE": [7.0, 7.9, 8.5], "range": [1.2, 1.1, 0.9], "range_without_RPBE": [1.2, 1.1, 0.9]}}, "backward": {"rev-vdW-DF2_zero_point_change_to_the_top_eV": -0.01, "rev-vdW-DF2_prefactor_over_the_top_at_300_°C_per_s": "3.8e+12", "log10_rate_constant_per_s": {"rev-vdW-DF2": [-4.1, -1.2, 0.9], "r²SCAN+rVV10": [-4.1, -1.2, 0.9], "optB88-vdW": [-3.9, -1.0, 1.0], "RPBE": [-2.7, 0.0, 1.8], "range": [1.4, 1.2, 0.9], "range_without_RPBE": [0.2, 0.2, 0.1]}}}, "in_rev-vdW-DF2": {"apart": {"IrF*": "Ir to 4 Ir and 2 Si", "Ir*": "Ir to 4 Ir and 2 Si", "F*": "F to 1 Si"}, "along_the_path": {"before": {"eV_against_the_top_on_the_structures_mesh": -0.06, "parting_Ir1–F2_Å": 2.48, "bonded": "Ir to 2 Ir and 2 Si; F to 1 Si"}, "top": {"eV_against_the_top_on_the_structures_mesh": 0.0, "parting_Ir1–F2_Å": 2.67, "bonded": "Ir to 2 Ir and 2 Si; F to 1 Si"}, "after": {"eV_against_the_top_on_the_structures_mesh": -0.44, "parting_Ir1–F2_Å": 3.28, "bonded": "Ir to 2 Ir and 1 Si; F to 1 Si"}}, "at_the_top": {"bonds_to_the_slab_Å": {"Ir1–Si(s)": [2.18, 2.72], "Ir1–Ir(s)": [2.52, 2.89], "F2–Si(s)": [1.66]}, "bader_charge_e": -1.49, "bader_charges_e": {"Ir1": -0.64, "F2": -0.86}, "work_function_eV": {"clean": 4.95, "with_it": 4.92}, "d_band_centre_of_the_bonded_atoms_when_clean_eV": -2.11, "largest_move_of_a_slab_atom_Å": 0.43, "wavenumbers_cm-1": "16 112 118 158 174 561", "structure_Å": "Ir1 0.00 0.00 1.35; F2 -1.47 -2.18 1.86; Ir(s) -0.85 -0.08 -1.02; Ir(s) 1.26 -1.82 -0.50; Si(s) -1.08 -2.24 0.25; Si(s) 1.85 0.42 0.28"}}, "doubts": ["Some of these results are doubtful; see the notes after them."], "notes_on_the_results": {"doubts": ["On a rigid slab the saddle has no imaginary mode, so its lowest one is left out of the rates."]}, "run_times": ["a search for a fragment's poses with the learned potential PET-MAD (98 atoms): 128 s on 16 vCPUs (AMD EPYC).", "a search for a step's saddles with the learned potential PET-MAD, 2 runs (98 atoms): 966 to 996 s each on 16 vCPUs (AMD EPYC, Intel Xeon).", "rev-vdW-DF2 search for a saddle and its ends in our DFT code, with the learned potential PET-MAD choosing the steps, 3 runs (98 atoms): 309 to 7,262 s each on 16 vCPUs (AMD EPYC, Intel Xeon).", "rev-vdW-DF2 relaxation of a slab in our DFT code (96 atoms): 55 s on 16 vCPUs (AMD EPYC).", "rev-vdW-DF2 single point on a slab in our DFT code, with a search for lower electronic states, 3 runs (96 to 98 atoms): 29 to 351 s each on 16 vCPUs (AMD EPYC).", "r²SCAN+rVV10 single point on a slab in our DFT code, with a search for lower electronic states, 2 runs (96 to 98 atoms): 116 to 504 s each on 16 vCPUs (AMD EPYC, Intel Xeon).", "optB88-vdW single point on a slab in our DFT code, with a search for lower electronic states, 2 runs (96 to 98 atoms): 31 to 50 s each on 16 vCPUs (AMD EPYC).", "RPBE single point on a slab in our DFT code, with a search for lower electronic states, 2 runs (96 to 98 atoms): 21 to 44 s each on 16 vCPUs (AMD EPYC, Intel Xeon).", "searches for saddles and their ends with a learned potential, and not DFT (98 atoms): 38 s on one shared H100.", "rev-vdW-DF2 force constants of an adsorbate by finite differences in our DFT code (98 atoms): 279 s on 16 vCPUs (AMD EPYC)."]}